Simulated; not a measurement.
{"molecule": "AlMe2(dmae)", "what": "The cross section and rate for the ionisation of (2-dimethylaminoethoxo)dimethylaluminium by electrons, with its polarisability, in the gas", "formula": "C6H16AlNO", "ligands": {"Me": "methyl", "dmae": "2-dimethylaminoethoxo"}, "about": "Each species is calculated as one molecule in vacuum, in its lowest form found. Molecules are chosen to fill series, and some have never been made.", "series": ["The ions of MMe2(dmae), in the gas", "The ions of AlMe2X, in the gas", "The ions of AlMeₙ(dmae), in the gas"], "method": {"structure": "The lowest form found of the neutral, a singlet, from starts that the learned potential OrbMol-v2 proposed. It was relaxed in ωB97X-D3(BJ), in PySCF.", "cross_section": "The binary-encounter-Bethe (BEB) model of Kim and Rudd (Phys. Rev. A 50, 3954), a formula with no fitted constant, on the binding and kinetic energies of Hartree–Fock orbitals from PySCF 2.15.1. Those are in def2-TZVP. The level with the largest share (91%) of the orbital that ωB97X-D3(BJ)'s ion lacks is moved to ωB97M-V's vertical ionisation energy, as is any that lies above that, and the others keep Hartree–Fock's energies, which are often too deep. The rates depend strongly on those levels, so they're rougher than the peak. It's the total over all the ions that a collision gives, but leaves out excitation followed by autoionisation. Orbitals of like energies are listed together. Atoms beyond Ne have that basis uncontracted, and SBKJC core potentials, after Huo and Kim (Chem. Phys. Lett. 319, 576). Ionisation from those cores is left out.", "on_G₀W₀'s_levels": "The same sum, on ωB97X-D3(BJ)'s orbitals in that basis, with their binding energies from PySCF's G₀W₀ (density-fitted, by analytic continuation), and with no level moved. Each estimates a band of the photoelectron spectrum, without spin–orbit coupling, though beyond about 20 eV a real band often breaks up into satellites. Levels that DFT puts deeper than 40 eV only keep DFT's energies, and are marked so. A level's make-up is Löwdin's, in the free atoms' orbitals.", "dipole_and_polarisability": "ωB97M-V without its VV10 term, in PySCF, with all electrons in x2c-TZVPPall and diffuse functions. The polarisability is the electronic part alone, from the dipole in small static fields."}, "checks_against_measurements": ["On 13 measured peak cross sections of main-group molecules (etchants, CO2 and halides of Si, Ga, Ge and Sn), BEB on Hartree–Fock's levels is off by a mean of 1.54 Å² (20.6%), and it misses the limits that were set beforehand (20% in values, 50% in their differences, and 85% of those with the right sign). Its mean signed error is -9.8%, and its largest is 3.71 Å². Its differences between related molecules are 38% off, and 10 of the 11 that are clearly not zero have the right sign. On those 13, BEB on G₀W₀'s levels is off by 22.7%, and misses the limits too. On 7 more (alcohols, oxides of nitrogen and C2H2), which are too few to judge, the two are off by 12.5% and 20.6%, or 16.1% and 19.5% with a rough value for SiMe4.", "The rates, and the cross sections away from the peak, aren't checked.", "On 240 measured photoelectron bands up to 20 eV, of 50 small closed-shell molecules with no metal (matched in order), G₀W₀ is off by a mean of 0.24 eV (1.6%) and at most 1.0 eV, which passes the limit of 3% that was set beforehand. On 58 measured first bands of closed shells, many with heavy atoms, G₀W₀ is off by a mean of 0.15 eV (1.3%) and at most 0.5 eV, which passes the limit of 3% that was set beforehand. Radicals' aren't checked.", "On 16 measured polarisabilities (of hydrides, halides, three metallocenes and OsO4), ωB97M-V is off by a mean of 0.31 Å³ (3.6%), which passes the limit of 6% that was set beforehand, as do its trends. It had no case like this one, so this counts as unchecked."], "vertical_ionisation_energy_eV": {"ωB97M-V": 8.65, "PBE0-D3(BJ)": 8.26, "r²SCAN-D4": 8.02, "B2GP-PLYP-D3(BJ)": 8.56, "CCSD(T)": 8.82}, "Hartree–Fock_orbitals_[binding_eV,kinetic_eV,electrons]": [[9.8, 33.1, 2, "moved to the ionisation energy"], [11.1, 37.4, 2], [11.3, 44.5, 2], [11.9, 50.8, 2], [13.0, 34.8, 2], [13.7, 25.4, 6], [14.0, 24.4, 2], [14.4, 35.8, 2], [14.5, 41.0, 2], [15.0, 30.9, 2], [15.8, 35.7, 4], [16.1, 33.5, 2], [17.0, 32.2, 2], [18.0, 33.5, 2], [18.7, 29.8, 2], [19.2, 28.9, 2], [22.0, 39.3, 2], [24.1, 33.5, 4], [24.2, 36.1, 2], [26.9, 36.7, 2], [27.6, 40.8, 2], [34.5, 55.6, 2], [35.6, 58.2, 2], [305.8, 436.0, 12], [425.0, 601.9, 2], [557.6, 794.4, 2]], "BEB_cross_section_Å²": {"10 eV": 0.25, "12 eV": 0.76, "15 eV": 2.48, "20 eV": 7.12, "30 eV": 14.4, "50 eV": 20.7, "70 eV": 22.1, "100 eV": 21.7, "200 eV": 17.3, "500 eV": 10.2, "1000 eV": 6.2}, "its_peak": {"eV": 76, "Å²": 22.2}, "BEB_rate_coefficient_for_Maxwellian_electrons_m³_per_s": {"kT = 2 eV": {"value": 4.8e-16, "with_the_methods'_highest_and_lowest_ionisation_energies": [4.5e-16, 6.3e-16]}, "kT = 3 eV": {"value": 3.8e-15, "with_the_methods'_highest_and_lowest_ionisation_energies": [3.7e-15, 4.4e-15]}, "kT = 5 eV": {"value": 2.6e-14, "with_the_methods'_highest_and_lowest_ionisation_energies": [2.6e-14, 2.8e-14]}, "kT = 10 eV": {"value": 1.4e-13, "with_the_methods'_highest_and_lowest_ionisation_energies": [1.4e-13, 1.5e-13]}}, "on_G₀W₀'s_levels": {"G₀W₀_levels_[binding_eV,kinetic_eV,electrons,make-up]": [[9.0, 40.9, 2, "53% C 2p, 30% O 2p"], [10.1, 41.5, 2, "39% O 2p, 33% C 2p"], [10.2, 50.0, 2, "56% O 2p, 29% C 2p"], [10.6, 42.6, 2, "33% C 2p, 28% N 2p"], [12.0, 35.2, 2, "38% C 2p, 20% N 2p"], [12.9, 26.4, 4, "58% C 2p, 39% H 1s"], [13.2, 25.3, 4, "58% C 2p, 37% H 1s"], [13.4, 34.5, 2, "51% C 2p, 32% H 1s"], [13.5, 40.9, 2, "47% C 2p, 21% H 1s"], [14.2, 31.4, 2, "56% C 2p, 37% H 1s"], [14.6, 40.4, 2, "39% C 2p, 32% O 2p"], [14.9, 32.1, 4, "56% C 2p, 28% H 1s"], [15.7, 32.1, 2, "54% C 2p, 24% H 1s"], [16.7, 34.6, 2, "47% C 2p"], [17.4, 29.6, 4, "49% C 2p, 22% N 2p"], [19.8, 40.5, 2, "28% H 1s, 24% C 2p"], [21.2, 33.6, 4, "49% C 2s, 38% H 1s"], [21.6, 38.4, 2, "34% C 2s, 29% H 1s"], [23.9, 37.8, 2, "46% C 2s, 30% H 1s"], [24.2, 42.3, 2, "45% C 2s, 20% H 1s"], [29.4, 63.1, 2, "42% O 2s"], [30.2, 50.8, 2, "28% N 2s, 24% C 2s"], [279.9, 435.5, 12, "99% C 1s", "DFT's"], [393.9, 601.4, 2, "100% N 1s", "DFT's"], [521.3, 793.8, 2, "100% O 1s", "DFT's"]], "BEB_cross_section_Å²": {"10 eV": 0.146, "12 eV": 0.97, "15 eV": 3.35, "20 eV": 8.81, "30 eV": 16.9, "50 eV": 23.6, "70 eV": 24.9, "100 eV": 24.2, "200 eV": 19.2, "500 eV": 11.2, "1000 eV": 6.79}, "its_peak": {"eV": 74, "Å²": 25.0}, "BEB_rate_coefficient_for_Maxwellian_electrons_m³_per_s": {"kT = 2 eV": 5.8e-16, "kT = 3 eV": 4.8e-15, "kT = 5 eV": 3.2e-14, "kT = 10 eV": 1.7e-13}, "agreement": "Its first level, at 8.99 eV, is 4% above ωB97M-V's vertical ionisation energy. Its peak is 12% above that on Hartree–Fock's levels, and its rate at kT = 3 eV is 24% above theirs."}, "in_ωB97M-V": {"dipole_moment_D": 5.08, "mean_polarisability_Å³": 16.2}, "atoms_in_ωB97X-D3(BJ)_Å": "Al 0.000 0.000 0.000; C 0.229 -1.819 0.719; H 1.248 -1.934 1.130; H -0.466 -2.042 1.549; H 0.111 -2.616 -0.036; C -0.130 1.470 1.298; H -0.226 2.467 0.836; H 0.771 1.501 1.936; H -0.986 1.338 1.986; O 0.813 0.340 -1.527; C 0.049 0.189 -2.682; C -1.253 -0.557 -2.353; N -1.772 -0.055 -1.056; C -2.791 -0.952 -0.494; C -2.308 1.312 -1.188; H 0.589 -0.389 -3.457; H -0.185 1.173 -3.138; H -2.017 -0.457 -3.145; H -1.035 -1.626 -2.212; H -2.372 -1.960 -0.384; H -3.087 -0.587 0.501; H -3.684 -0.994 -1.142; H -2.651 1.662 -0.206; H -3.150 1.332 -1.901; H -1.518 1.989 -1.536", "run_times": ["ωB97X-D3(BJ) relaxations of a neutral species, with its vibrations, and its single points in four functionals and with spin–orbit coupling, and its ions at that structure, its Hartree–Fock orbitals and its dipole in small fields, in PySCF (25 atoms): 1,151 s on 8 vCPUs (AMD EPYC).", "ωB97X-D3(BJ) single points of a neutral and its cation, with the neutral's Hartree–Fock orbitals and G0W0 levels, in PySCF (25 atoms): 231 s on 8 vCPUs (AMD EPYC)."]}